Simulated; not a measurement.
{"formula": "RhAs3", "space_group": "Im-3", "property": "relaxed structure and ground state", "method": {"name": "r²SCAN", "program": "VASP 6.6.1", "in_general": "The crystal is relaxed with density functional theory in VASP, a plane-wave PAW code, using r²SCAN, a meta-GGA functional, with spin. DFT starts from a learned potential's guess (PET-MAD or PET-OMat) where that lies near the starting structure, and from the starting structure too where the guess goes far. A few collinear magnetic orders are tried wherever a moment survives, and the relaxation keeps the starting symmetry unless such an order lowers it. All this is at 0 K, for perfectly ordered crystals, without zero-point energy, spin–orbit coupling, a Hubbard U or long-range dispersion forces. VASP gives the energies, forces and stresses, and our own optimiser moves the atoms and the cell, with the stress corrected for the finite cutoff."}, "structure": {"cell": {"a": 8.504}, "sites": [["Rh", "8c", 0.25, 0.25, 0.25], ["As", "24g", 0, 0.1458, 0.3485]], "relaxed_in": "r²SCAN", "starting_structure": "a measured one from the Crystallography Open Database", "before_relaxation": {"space_group": "Im-3", "cell": {"a": 8.451}, "sites": [["Rh", "8c", 0.25, 0.25, 0.25], ["As", "24g", 0, 0.1459, 0.3483]]}}, "values": {"volume_Å3_per_atom": 19.22, "density_g_per_cm3": 7.08, "formation_energy_eV_per_atom": -0.498, "cohesive_energy_eV_per_atom": 3.99, "band_gap_eV": 0.0, "magnetic_order": "none"}, "measured": ["Measured at an unlisted temperature: a = 8.451 Å (Acta Chemica Scandinavica A 28, 99, 1974; COD 9015095). The relaxed volume is 1.9% larger. In the measured cell, the relaxed fractional coordinates put every atom within 0.01 Å of its measured place."], "notes_on_the_results": {"notes": ["Relaxed RhAs₃: space group Im-3, 16 atoms in the primitive cell, 19.22 Å³ per atom, 7.08 g/cm³", "Neighbours: Rh has 6 As at 2.45 Å [RhAs₆ octahedron, angles 84 to 96°]. As has 2 Rh at 2.45 Å and 2 As at 2.48 and 2.58 Å.", "Formation energy: −0.498 eV per atom, from fcc Rh (space group Fm-3m) and black As (space group Cmce, not its usual form).", "Magnetism: no moments survive from a start with parallel spins.", "Band gap (r²SCAN): none, or under 0.05 eV, as the valence and conduction bands touch or nearly do. The density of states at the Fermi level, averaged over about 0.1 eV, is under 0.02 per eV per atom."]}, "run_times": {"this_calculation": ["VASP, r²SCAN single point (16 atoms, 3×3×3 k-mesh, spin-polarised, light settings): 3.9 min on 4 vCPUs (AMD EPYC).", "VASP, r²SCAN single point (16 atoms, 6×6×6 k-mesh): 2.8 min on 16 vCPUs (AMD EPYC).", "The learned potential PET-OMat, finite-difference Hessian to precondition DFT's relaxation (16 atoms): 12 s on 4 vCPUs (AMD EPYC).", "VASP, r²SCAN relaxation (16 atoms, 4×4×4 k-mesh, 3 steps): 3.3 min on 16 vCPUs (AMD EPYC).", "VASP, r²SCAN single point with band energies (16 atoms, 6×6×6 k-mesh, bands at 140 k-points): 12 min on 16 vCPUs (AMD EPYC).", "Together these used 5.1 vCPU-hours."]}}